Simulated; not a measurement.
{"material": "amorphous Si₄₇Te₅₃", "nominal_atomic_percent": {"Si": 47.0, "Te": 53.0}, "how_its_cells_were_made": "A learned potential (a NEP) cooled 6 melts of about 100 atoms (starting temperature 1200 K) at 0.7 K/ps, under 0.3 GPa, and another, PET-MAD, annealed them. VASP, in r²SCAN+rVV10 without spin, then relaxed each glass's atoms and volume at 0 K. The melts were cooled under a load, which was chosen to bring six trial glasses near their measured densities. So fast a quench leaves more disorder than a real glass has, and the composition may really crystallise or unmix.", "cell": "Number 2 of 6. One cell's values scatter about the glass's.", "atoms_in_the_cell": {"Si": 47, "Te": 53}, "structure": {"method": "A learned potential's quench, last relaxed in r²SCAN+rVV10 by our DFT code.", "cubic_cell_side_angstrom": 14.912, "positions_angstrom": {"Si": [[10.46, 13.96, 6.0], [13.86, 2.25, 5.45], [12.11, 12.31, 5.87], [1.84, 13.63, 7.68], [0.17, 12.31, 3.19], [11.23, 1.04, 7.12], [11.45, 10.51, 13.5], [2.85, 6.12, 2.53], [0.24, 4.22, 5.67], [11.53, 0.88, 2.72], [10.22, 2.06, 9.05], [9.02, 3.01, 12.47], [11.45, 10.23, 4.99], [7.66, 10.83, 14.26], [13.58, 5.42, 7.05], [4.76, 6.28, 5.8], [8.17, 0.98, 9.32], [3.07, 7.15, 10.66], [4.57, 4.77, 1.55], [14.74, 2.17, 9.0], [4.94, 11.55, 0.77], [13.88, 13.45, 4.83], [5.1, 12.42, 7.42], [14.17, 0.51, 0.06], [2.98, 6.82, 13.71], [2.56, 13.39, 9.9], [7.77, 5.06, 0.31], [8.6, 13.04, 7.02], [2.16, 0.4, 11.15], [3.38, 6.21, 7.68], [13.61, 0.63, 3.8], [13.59, 0.98, 7.38], [2.27, 4.26, 6.9], [11.38, 8.4, 6.44], [14.34, 13.23, 14.04], [2.07, 2.39, 8.32], [8.51, 10.71, 6.75], [1.25, 2.72, 1.63], [11.57, 2.79, 5.53], [1.6, 12.58, 13.35], [11.36, 4.81, 6.62], [9.68, 8.98, 7.97], [0.33, 0.63, 2.16], [6.52, 13.99, 6.39], [14.53, 13.75, 7.08], [10.06, 9.12, 12.18], [10.13, 7.01, 13.3]], "Te": [[2.95, 14.71, 13.46], [6.79, 4.66, 2.75], [8.77, 2.68, 0.03], [0.07, 2.88, 14.32], [7.86, 7.33, 8.46], [11.14, 2.02, 11.47], [5.21, 5.61, 14.15], [5.84, 14.48, 4.02], [6.13, 9.31, 0.72], [13.27, 8.92, 14.27], [2.12, 13.88, 2.82], [11.24, 8.79, 9.98], [6.72, 1.44, 7.29], [10.58, 3.15, 3.25], [12.48, 12.58, 12.39], [11.64, 0.52, 0.23], [3.38, 2.49, 10.46], [13.73, 7.93, 7.28], [9.02, 10.24, 4.28], [0.58, 4.85, 3.15], [5.03, 13.02, 9.88], [12.91, 9.25, 3.17], [9.89, 11.16, 0.49], [14.15, 4.61, 9.4], [0.5, 9.96, 4.11], [2.87, 0.72, 6.59], [2.28, 8.29, 8.55], [3.7, 7.86, 4.11], [9.97, 13.98, 3.5], [4.15, 3.88, 5.21], [3.73, 2.39, 1.59], [7.28, 6.51, 5.83], [13.17, 11.91, 8.16], [2.51, 11.03, 0.22], [10.7, 6.51, 4.91], [9.9, 4.53, 8.63], [7.05, 1.81, 11.42], [6.07, 10.12, 7.02], [1.56, 7.43, 0.8], [4.8, 5.56, 9.65], [3.95, 8.75, 12.35], [5.6, 11.79, 3.2], [1.28, 11.55, 11.03], [13.5, 12.0, 1.18], [9.48, 6.96, 0.81], [12.58, 6.6, 12.82], [8.5, 5.5, 12.02], [1.33, 5.94, 12.02], [7.81, 10.14, 11.84], [6.27, 12.96, 14.09], [14.57, 0.79, 11.1], [8.83, 13.45, 9.5], [2.88, 11.75, 6.42]]}}, "density": {"method": "The volume that VASP's r²SCAN+rVV10 gave after the learned potential's quench.", "known_error": "It was about 4% under the measured density in 32 chalcogenide glasses and films.", "g_per_cm3": 4.05}, "thermal_conductivity": {"method": "Calculated by the harmonic theory of Allen and Feldman, in r²SCAN+rVV10 without spin, by our plane-wave PAW DFT code. That relaxed the cell's atoms again at its volume, to 0.003 eV/Å, and found its force constants by perturbation theory, at 300 eV and Γ. They were interpolated to 4×4×4 wavevectors, with the long-ranged forces of the Born charges. A mode's diffusivity sums its couplings to the others by the heat flux, and we gave that sum's delta function a Gaussian's standard deviation of 0.45 meV, which is four spacings of the lower half of the modes. The modes have Bose–Einstein statistics, and the structure is frozen at every temperature. Anharmonicity, the long free paths of sound waves, any electrons' heat and a film's interfaces are left out.", "known_error": "It usually reads low, and it failed its check on changes. For about 35 chalcogenide glasses and films at room temperature, it gave a median of about 0.75 of the measured value, and 0.6 to 1.15 for eight in ten. Most bulk selenides read about 0.7, as did Ge₂Sb₂Te₅, the best-measured film, while one laboratory's films and two Te-rich glasses mostly read high. It followed the changes among bulk Ge–Ga–Se glasses, but among like tellurides it did worse than assuming none. Other temperatures are unchecked, and many such glasses soften or crystallise below 600 K.", "at_300_k_w_per_m_k": 0.133, "along_x_y_and_z_at_300_k_w_per_m_k": [0.136, 0.131, 0.133], "by_temperature_w_per_m_k": {"100 K": 0.115, "150 K": 0.123, "200 K": 0.128, "250 K": 0.131, "300 K": 0.133, "400 K": 0.135, "500 K": 0.136, "600 K": 0.137}}, "dielectric_response": {"method": "Perturbation theory in r²SCAN+rVV10 by our DFT code, on one shifted k-point, with the ions' part from the harmonic modes at Γ. One soft mode can dominate that part in a cell.", "known_error": "These weren't checked against measurements, and defect levels in a quenched cell's gap can inflate them. In 99 chalcogenide cells the electronic constant was a median 6% above that of a method in VASP, and the static one 9%. In this cell, the program warned that the k-points may be too few for this response.", "electronic_dielectric_constant": 9.06, "static_dielectric_constant": 11.2, "mean_born_charges_e": {"Si": 1.09, "Te": -0.97}}, "run_times": ["r²SCAN+rVV10 relaxation, perturbation theory with a field and Allen–Feldman sums in our DFT code (100 atoms): 829 s on 16 vCPUs (AMD EPYC)."]}